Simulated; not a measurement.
{"formula": "Mg2IrP", "space_group": "Amm2", "property": "relaxed structure and formation energy", "method": {"name": "r²SCAN", "program": "our DFT code", "known_error": "On compounds other than oxides and halides in our tests, it missed measured formation enthalpies by 0.06 eV per atom and volumes by 1.6% on average. Its competing phases and elements may have used any of our builds. Put on one zero, their energies agreed within 0.13 meV per atom in nine of ten, but about one magnetic run in fifty ended in another state."}, "notes": ["A learned potential took the relaxation's first steps, and DFT finished it. No distortion of lower symmetry was looked for, except any that an order of spins or orbitals brings, so the crystal may be unstable against one.", "The values with spin–orbit coupling rest on a further run, with no atom moved. All the others leave it out. In our tests on six compounds, our DFT code and VASP differed by 0.01 eV per atom on average in the coupling's effect on the formation energy.", "The hull is built from a list of measured and predicted phases of these elements, in the same method. Most of those were relaxed by a learned potential and then loosely by DFT, which in a few left the potential's cell as it was.", "In our tests the cohesive energies of 22 transition metals missed by 0.4 eV per atom on average, and a compound carries its elements' errors in proportion.", "The states at the Fermi level are averaged over about 0.1 eV.", "A label such as Mg1 counts that element's sites, in the structure's order.", "The formation energy is relative to hcp Mg, fcc Ir and black P (measured enthalpies usually start from red P or else from white P, which lies higher).", "Our list of phases has no other structure of this formula, so none was compared."], "structure": {"cell": {"a": 3.492, "b": 4.057, "c": 9.791}, "sites": [["Mg", "2a", 0, 0, 0], ["Mg", "2b", 0.5, 0, 0.2992], ["Ir", "2a", 0, 0, 0.717], ["P", "2b", 0.5, 0, 0.5723]], "relaxed_in": "r²SCAN", "before_relaxation": {"source": "a calculated one from the Alexandria database", "space_group": "Amm2", "cell": {"a": 3.556, "b": 4.075, "c": 9.781}, "sites": [["Mg", "2a", 0, 0, 0], ["Mg", "2b", 0.5, 0, 0.2974], ["Ir", "2a", 0, 0, 0.7155], ["P", "2b", 0.5, 0, 0.5714]]}}, "values": {"formation_energy_eV_per_atom": -0.559, "energy_above_hull_meV_per_atom": 104, "cohesive_energy_eV_per_atom": 4.04, "band_gap_eV": 0.0, "states_at_fermi_level_per_eV_per_atom": 0.39, "unenhanced_sommerfeld_coefficient_mJ_per_K2_per_mol_of_atoms": 0.91, "density_g_per_cm3": 6.51, "volume_Å3_per_atom": 17.34, "magnetic_order": "none", "formation_energy_with_spin_orbit_eV_per_atom": -0.545, "band_gap_with_spin_orbit_eV": 0.0, "states_at_fermi_level_with_spin_orbit_per_eV_per_atom": 0.38, "dimensions_of_bonding": 3, "is_polar": true, "nearest_neighbours_Å": {"Ir–P": 2.25, "Mg–P": 2.67}, "neighbours": {"Mg1": "4 P at 2.77 Å and 1 Ir at 2.77 Å [MgP₄, all to one side, with angles of 78, 94 and 150°]", "Mg2": "3 P (1 at 2.67 and 2 at 3.01 Å) and 4 Ir at 2.79 Å", "Ir": "2 P at 2.25 Å (102° apart) and 5 Mg (1 at 2.77 and 4 at 2.79 Å)", "P": "2 Ir at 2.25 Å (102° apart) and 7 Mg (1 at 2.67, 4 at 2.77 and 2 at 3.01 Å)"}, "shortest_distances_of_other_pairs_Å": {"Mg–Mg": 3.32, "Ir–Ir": 3.49}, "lowest_mixture_of_other_formulas": [{"formula": "Mg3P2", "space_group": "Ia-3", "share_of_atoms": 0.417, "formation_energy_eV_per_atom": -0.824, "structure_is_from": "the Materials Project"}, {"formula": "Mg3Ir3P2", "space_group": "Pnma", "share_of_atoms": 0.333, "formation_energy_eV_per_atom": -0.66, "structure_is_by_analogy": true}, {"formula": "MgIr", "space_group": "Cmce", "share_of_atoms": 0.25, "formation_energy_eV_per_atom": -0.401, "structure_is_from": "the Materials Project"}], "energy_above_that_mixture_meV_per_atom": 104}, "notes_on_the_results": {"notes": ["Through its 4 P, Mg1 shares edges with 6 Mg, and corners with 12 Mg (Mg–P–Mg 75 to 150°). Through its 3 P, Mg2 shares edges with 2 Mg, and corners with 14 Mg (Mg–P–Mg 75 to 138°). That count leaves out Ir.", "No lower state came from starting with parallel or opposed spins."]}, "run_times": {"relaxation_and_ground_state": ["The learned potential PET-MAD, first guess at the structure, which DFT may not use (4 atoms): 9 s on 4 vCPUs (AMD EPYC).", "Our DFT code, r²SCAN single point, 10 runs: from 7 s (4 atoms, 144 k-points, spin-polarised) to 19 s (8 atoms, 240 k-points, spin-polarised, light settings) on 4 vCPUs (AMD EPYC), summing to 2.0 min.", "Our DFT code, r²SCAN single point (8 atoms, 270 k-points, spin-polarised, light settings): 6 s on 16 vCPUs (AMD EPYC).", "Our DFT code, r²SCAN relaxation (4 atoms, 540 k-points, 5 steps): 14 s on 4 vCPUs (AMD EPYC).", "Our DFT code, r²SCAN relaxation (4 atoms, 2,940 k-points, 7 steps): 24 s on 16 vCPUs (AMD EPYC).", "Our DFT code, r²SCAN single point with band energies (4 atoms, 648 k-points, bands at 506 k-points): 16 s on 4 vCPUs (AMD EPYC).", "Our DFT code, r²SCAN single point with density of states (4 atoms, 2,304 k-points): 29 s on 4 vCPUs (AMD EPYC).", "Our DFT code, r²SCAN+SOC single point with density of states (4 atoms, 2,304 k-points): 24 s on 16 vCPUs (AMD EPYC).", "Together these used 27 vCPU-minutes."]}}